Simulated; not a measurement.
{"formula": "YPd2Sn", "space_group": "P6_3/mmc", "property": "optical response and colour of a metal", "method": {"name": "r²SCAN", "program": "dft", "known_error": "In our tests on 21 metals, its reflectance near 633 nm missed the measured one by 4 percentage points in the median, but by 19 to 28 in copper, TiN and AuAl₂, and in an earlier test by 38 in VN."}, "notes": ["The spectrum is that of independent particles, without local fields or spin–orbit coupling. The free electrons' damping isn't calculated, but taken as 0.1 eV. The transitions between bands are smeared by 0.1 eV, and their lifetimes, which would smooth peaks and dips, are left out.", "A reflectance is a flat surface's at normal incidence, and the colour is that of its mirror reflection in daylight. They and ε are means over polarisations. The film is free-standing and has that mean ε, and the sunlight is AM1.5G. The sphere is far smaller than the wavelength, and a value for a range is a mean over photon energy. The dip is the lowest clear local minimum from 390 to 750 nm, and its place is only rough.", "The lowest plasmon is taken as the first energy at which ε₁ rises through zero with an ε₂ under 2, or under 5 if that zero is sharp. The strongest peak of energy loss can lie far higher."], "structure": {"cell": {"a": 4.554, "c": 8.971}, "sites": [["Y", "2c", "1/3", "2/3", 0.25], ["Pd", "4f", "1/3", "2/3", 0.5849], ["Sn", "2a", 0, 0, 0]], "relaxed_in": "r²SCAN", "starting_structure": "a calculated one from the Alexandria database"}, "values": {"unscreened_plasma_energy_of_free_electrons_eV": 5.14, "least_unscreened_plasma_energy_over_polarisations_eV": 3.71, "polarisation_of_plasmon_and_onset": "across c", "lowest_plasmon_eV": 2.15, "interband_onset_eV": null, "width_of_clear_window_above_plasmon_eV": 0.0, "reflectance_percent": {"450 nm": 35, "550 nm": 25, "633 nm": 61, "650 nm": 64}, "permittivity_at_633_nm": {"ε1": -5.5, "ε2": 5.5}, "dip_in_reflectance": {"wavelength_nm": 530, "reflectance_percent": 24}, "interband_ε2": {"0.5 eV": 36, "0.75 eV": 36, "1 eV": 19, "1.25 eV": 15, "1.5 eV": 12, "2 eV": 4.5, "3 eV": 9.8, "5 eV": 9.7}, "plasmonic_quality_−ε1/ε2_at_633_nm": 1.0, "colour_CIELAB": {"L*": 64, "a*": 28, "b*": -1, "C*": 28}, "sunlight_absorbed_by_an_opaque_piece_percent": 41, "daylight_through_a_10_nm_film_percent": 62, "width_of_hyperbolic_range_eV": 0.0, "absorption_of_a_small_sphere_in_water_um2_per_um3": {"400 to 700 nm": 24, "700 to 1350 nm": 6.0}, "mean_interband_ε2_from_800_to_2500_nm": 24}, "ground_state": {"method": "r²SCAN", "program": "dft", "energy_above_hull_meV_per_atom": 0, "magnetic_order": "none"}, "notes_on_the_results": {"notes": ["The free electrons' plasma energy is 5.14 eV (5.7 across c and 3.7 along c). The plasmon is given for light polarised across c, where the crystal conducts best. With the transitions between bands, the lowest plasmon lies at 2.15 eV, where that polarisation's ε₁ rises through zero and ε₂, with the free electrons' part, is 3.2. With such a loss a zero counts only if its width is under a fifth of its energy, and this one's width is 0.31 eV. By axis, the lowest plasmons are: 2.15 eV across c and 5.24 eV (a zero at 2.33 eV is too damped) along c.", "Up to 8 eV, the mean ε₂ of the transitions between bands has local peaks of 11 at 3.3 eV and 6.3 at 7.4 eV. For light polarised across c, the ε₂ of the transitions between bands is already over 1 at 0.3 eV, the lowest energy that is looked at, so no onset is given. It is over 1 at the plasmon, so no clear window, in which it would stay under 1, opens there.", "At 633 nm, depending on the polarisation, it reflects 59% across c and 65% along c, a contrast of 7 points by the unrounded values.", "Between 0.5 and 5 eV, a small sphere of it in water absorbs with its most prominent peak at 2.01 eV, where its cross-section for each volume is 49 μm² per μm³ and ε is −2.9 + 3.4i for the polarisation that absorbs most. The sphere's plasmon needs ε₁ near −3.5 and a small ε₂.", "From 5.25 eV to 7.39 eV, ε₁ is negative for one polarisation and positive for another, and that is the widest of several such stretches. But to count as hyperbolic it has to be larger in size than ε₂ in both, and no such range is 0.05 eV wide. Within that stretch it comes nearest at 5.92 eV, where ε is −2.2 + 4.9i across c and 1.3 + 5.7i along c."]}, "run_times": {"this_property": ["r²SCAN single point with independent-particle optics (8 atoms, 500 k-points, 139 bands, k·p interpolation between the k-points): 63 s on 4 vCPUs (AMD EPYC)."]}}